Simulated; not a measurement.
{"formula": "CaMg4Ag", "space_group": "Pmma", "property": "plasma frequency and Fermi velocity", "method": {"name": "r²SCAN", "program": "Our DFT code and BoltzTraP2 26.3.1", "known_error": "In our tests on 28 metals, its plasma frequencies missed the measured ones by 13% in the median and were mostly too high, most of all in the magnets Fe and FeSn, at 1.7 and 2.6 times the measured."}, "notes": ["BoltzTraP2 interpolated the bands from 2160 irreducible k-points. The sums over the Fermi surface are at 300 K, without spin–orbit coupling. The plasma frequency is Drude's, unscreened. All electrons are taken to have one mean free path λ, which isn't calculated. Correlations that make electrons heavier are left out."], "values": {"plasma_frequency_eV": 4.92, "rms_fermi_velocity_1e5_m_per_s": 7.23, "resistivity_times_mean_free_path_1e-16_ohm_m2": 15.8, "lowest_plasma_frequency_eV": 3.72, "highest_plasma_frequency_eV": 5.6, "resistivity_times_mean_free_path_along_best_axis_1e-16_ohm_m2": 12.6, "resistivity_times_mean_free_path_along_worst_axis_1e-16_ohm_m2": 24.5}, "structure": {"cell": {"a": 8.807, "b": 4.337, "c": 7.694}, "sites": [["Ca", "2e", 0.25, 0, 0.3966], ["Mg", "2a", 0, 0, 0], ["Mg", "2f", 0.25, 0.5, 0.0485], ["Mg", "4j", 0.0594, 0.5, 0.6974], ["Ag", "2e", 0.25, 0, 0.7954]], "relaxed_in": "r²SCAN", "starting_structure": "a calculated one from the Alexandria database"}, "ground_state": {"method": "r²SCAN", "program": "our DFT code", "energy_above_hull_meV_per_atom": 18, "magnetic_order": "none"}, "repeats": [{"of": "a sum over the Fermi surface", "report": ["Fermi surface at 300 K, on the structure that our DFT code relaxed, by BoltzTraP2 on VASP's bands in r²SCAN without spin–orbit coupling.", "The plasma frequency is 5.60 eV along b, 5.25 along a and 3.73 along c, with a root mean square of 4.93. The root-mean-square velocity is 7.24 × 10⁵ m/s. On its own k-mesh and at 300 K, this sum has 0.43 states per eV and atom at the Fermi level.", "With one mean free path for all electrons, the resistivity times that path is 12.6 × 10⁻¹⁶ Ω m² along b, 14.4 along a and 24.4 along c, with a harmonic mean of 15.8.", "Each run chooses its own uniform k-mesh, which here has 14,790 points, so part of any difference from another run may be the mesh's."], "run_times": {"this_calculation": ["BoltzTraP2, band interpolation and Boltzmann transport, 5 runs (12 atoms, 7 bands): from 7 s (60 irreducible k-points) to 31 s (2,160 irreducible k-points) on 4 vCPUs, summing to 68 s."]}}], "notes_on_the_results": {"notes": ["The plasma frequency is 5.60 eV along b, 5.24 along a and 3.72 along c, with a root mean square of 4.92. On their own k-mesh, these sums have 0.43 states per eV and atom at the Fermi level.", "The resistivity times λ is 12.6 × 10⁻¹⁶ Ω m² along b, 14.4 along a and 24.5 along c, with a harmonic mean of 15.8."]}, "run_times": {"this_property": ["Our DFT code, r²SCAN single point with band energies, 10 runs (12 atoms, 168 k-points): from 10 s (bands at 60 k-points) to 40 s (bands at 1,080 k-points) on 16 vCPUs (AMD EPYC), summing to 3.6 min.", "BoltzTraP2, band interpolation and Boltzmann transport, 5 runs (12 atoms, 7 bands): from 5 s (60 irreducible k-points) to 37 s (2,160 irreducible k-points) on 4 vCPUs (AMD EPYC), summing to 73 s.", "Together these used 63 vCPU-minutes."]}}